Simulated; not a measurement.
{"formula": "C10H12N8S2Zn", "space_group": "C2/c", "property": "orbital make-up of the electronic states", "method": {"name": "r²SCAN+rVV10, with Löwdin's projections of the states", "program": "our DFT code", "known_error": "In our tests on 61 crystals, our DFT code and VASP agreed within 0.05 eV on a centre and 1 point on a share nine times in ten, but another choice of orbitals often changes a share by 10 to 60% of itself, and typically moves a centre by 0.1 eV, or by 0.3 for an early metal's d and 0.7 for a metal's p."}, "notes": ["Our DFT code projects the states on free atoms' orbitals, made orthogonal by Löwdin's method, and our own script averages over energy, so counts and shares are approximate.", "A shell's centre is the mean energy of the middle 80% of its filled states, over all its element's atoms, and its marks are the means around their 10% and 90% points. Its count includes its share of the bonds, so a formally empty shell has one too.", "What a shell has below the lowest energy that is counted, as in the 2s bands of N, O and F, is left out, so its count can be short.", "In our tests against measurement (in arXiv:1505.05245 and arXiv:2007.11150), r²SCAN put the d states of Zn and Cd 1.6 to 3.2 eV too high.", "Energies are from the valence-band top, and states are counted down to −12 eV, or −17 for Zn 3d. A shell may have gaps between its marks, so its centre is a mean and needn't be a level. Weight in a distant band can pull a mark far out, and the centre too.", "The shares of the highest filled and the lowest empty state are means over any states that are degenerate with them. Those within 0.3 eV can differ, since a flatter band nearby can outweigh that state.", "The rest of the states lies in shells that aren't named, such as most elements' outer s, or in no orbital, as between the atoms. Most metals' empty p shells aren't projected on, so their neighbours' counts and shares take in part of that weight.", "The remaining notes are on the crystal's structure and ground state.", "The gap in r²SCAN+rVV10 is typically 20 to 30% too narrow, by our tests."], "caution": "The crystal's structure or ground state is in some doubt; see the notes after the results.", "values": {"filled_shells": {"Zn 3d": {"electrons_per_atom": 9.9, "centre_eV": -5.12, "lower_mark_eV": -6.9, "upper_mark_eV": -3.0}, "C 2p": {"electrons_per_atom": 2.6, "centre_eV": -5.03, "lower_mark_eV": -9.3, "upper_mark_eV": -2.0}, "N 2p": {"electrons_per_atom": 3.5, "centre_eV": -4.48, "lower_mark_eV": -9.7, "upper_mark_eV": -1.1}, "H 1s": {"electrons_per_atom": 0.7, "centre_eV": -5.74, "lower_mark_eV": -10.0, "upper_mark_eV": -2.8}, "S 3p": {"electrons_per_atom": 4.3, "centre_eV": -1.41, "lower_mark_eV": -5.2, "upper_mark_eV": 0.0}}, "shares_within_0.3_eV_of_the_valence_band_top_percent": {"S 3p": 69, "N 2p": 27, "C 2p": 1, "Zn 3d": 1, "the rest": 1}, "shares_within_0.3_eV_of_the_conduction_band_bottom_percent": {"N 2p": 45, "C 2p": 42, "H 1s": 3, "S 3p": 1, "the rest": 9}, "shares_of_the_highest_filled_state_percent": {"S 3p": 69, "N 2p": 27, "C 2p": 1, "Zn 3d": 1, "the rest": 1}, "shares_of_the_lowest_empty_state_percent": {"N 2p": 43, "C 2p": 40, "H 1s": 6, "S 3p": 1, "the rest": 10}}, "structure": {"cell": {"a": 14.038, "b": 5.654, "c": 19.77, "beta": 102.55}, "sites": [["Zn", "4e", 0, 0.2312, 0.25], ["C", "8f", 0.0808, 0.042, 0.6398], ["C", "8f", 0.0907, 0.4219, 0.8571], ["C", "8f", 0.1731, 0.4254, 0.7786], ["C", "8f", 0.1729, 0.0717, 0.9233], ["C", "8f", 0.24, 0.3587, 0.02], ["N", "8f", 0.0512, 0.0661, 0.1818], ["N", "8f", 0.1003, 0.4594, 0.3007], ["N", "8f", 0.1546, 0.245, 0.8676], ["N", "8f", 0.2082, 0.245, 0.8183], ["H", "8f", 0.0382, 0.4557, 0.8886], ["H", "8f", 0.1066, 0.059, 0.9435], ["H", "8f", 0.1856, 0.0965, 0.3998], ["H", "8f", 0.1998, 0.5219, 0.2335], ["H", "8f", 0.1767, 0.3287, 0.0429], ["H", "8f", 0.2234, 0.5102, 0.9849], ["S", "8f", 0.1183, 0.1972, 0.5826]], "relaxed_in": "r²SCAN+rVV10", "starting_structure": "a measured one from the Crystallography Open Database"}, "ground_state": {"method": "r²SCAN+rVV10", "program": "our DFT code", "energy_above_hull_meV_per_atom": 212, "magnetic_order": "none"}, "notes_on_the_results": {"notes": ["The remaining notes are on the crystal's structure and ground state.", "Its volume ends 6% smaller and its cell's a ends 8% shorter than in the measured structure from which it began. The calculation leaves out thermal and zero-point expansion."]}, "run_times": {"this_property": ["Our DFT code, r²SCAN+rVV10 single point with density of states (66 atoms, 5×5×5 k-mesh, 11×11×11 k-mesh for the density of states): 8.8 min on 16 vCPUs (AMD EPYC)."]}}